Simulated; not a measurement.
{"formula": "Sr2ZnAsP", "space_group": "Cmc2_1", "property": "infrared spectrum", "method": {"name": "r²SCAN+rVV10, from the harmonic vibrations at Γ and the Born charges, with the response to a field in r²SCAN", "program": "dft", "known_error": "In our tests of r²SCAN on 200 measured infrared and Raman lines of 41 crystals, half of the frequencies were within 1.6% and nine in ten within 7%, soft ones worst, but no intensity was compared with a measurement."}, "notes": ["By symmetry, the optical modes are 5A2, seen in Raman spectra alone; and 9A1 + 4B1 + 9B2, seen in both Raman and infrared spectra.", "Only a few kinds of bond are examined in naming a mode's motion, so it may also stretch others.", "The lines are at their harmonic, transverse frequencies. Stability away from Γ wasn't calculated. Intensities are areas, averaged over directions and for a mole of the formula as it's written. A relative one has the largest as 100, and is null where symmetry forbids the line. Brackets give the direction of the field that is absorbed. Only the main shares of the kinetic energy are given."], "caution": "The crystal's structure or ground state is in some doubt; see the notes after the results.", "values": {"infrared_active_lines": 22, "strongest_line_cm-1": 250, "its_intensity_km_per_mol": 467, "total_intensity_km_per_mol": 1825, "highest_polar_longitudinal_frequency_cm-1": 295, "lines": [{"frequency_cm-1": 75, "symmetry": "A1 (∥ c)", "relative_intensity": 3, "raman_active": true, "kinetic_energy": "Zn 49%, Sr 34%"}, {"frequency_cm-1": 75, "symmetry": "B2 (∥ b)", "relative_intensity": 4, "raman_active": true, "kinetic_energy": "Zn 58%, Sr 28%"}, {"frequency_cm-1": 81, "symmetry": "A1 (∥ c)", "relative_intensity": 7, "raman_active": true, "kinetic_energy": "Zn 41%, Sr 34%, As 20%"}, {"frequency_cm-1": 85, "symmetry": "A2", "relative_intensity": null, "raman_active": true, "kinetic_energy": "Sr 79%"}, {"frequency_cm-1": 95, "symmetry": "B1 (∥ a)", "relative_intensity": 0, "raman_active": true, "kinetic_energy": "Sr 91%"}, {"frequency_cm-1": 95, "symmetry": "A1 (∥ c)", "relative_intensity": 0, "raman_active": true, "kinetic_energy": "Sr 62%, Zn 28%"}, {"frequency_cm-1": 105, "symmetry": "A1 (∥ c)", "relative_intensity": 3, "raman_active": true, "kinetic_energy": "Sr 84%"}, {"frequency_cm-1": 109, "symmetry": "A2", "relative_intensity": null, "raman_active": true, "kinetic_energy": "Zn 46%, Sr 44%"}, {"frequency_cm-1": 111, "symmetry": "B2 (∥ b)", "relative_intensity": 0, "raman_active": true, "kinetic_energy": "Sr 64%, Zn 33%"}, {"frequency_cm-1": 128, "symmetry": "B1 (∥ a)", "relative_intensity": 0, "raman_active": true, "kinetic_energy": "Zn 61%, As 17%"}, {"frequency_cm-1": 132, "symmetry": "A2", "relative_intensity": null, "raman_active": true, "kinetic_energy": "Sr 65%, Zn 28%"}, {"frequency_cm-1": 133, "symmetry": "B2 (∥ b)", "relative_intensity": 1, "raman_active": true, "kinetic_energy": "Sr 50%, Zn 28%"}, {"frequency_cm-1": 140, "symmetry": "B2 (∥ b)", "relative_intensity": 51, "raman_active": true, "kinetic_energy": "As 49%, Sr 47%"}, {"frequency_cm-1": 148, "symmetry": "A1 (∥ c)", "relative_intensity": 15, "raman_active": true, "kinetic_energy": "As 50%, Sr 32%"}, {"frequency_cm-1": 150, "symmetry": "A2", "relative_intensity": null, "raman_active": true, "kinetic_energy": "As 90%"}, {"frequency_cm-1": 156, "symmetry": "A1 (∥ c)", "relative_intensity": 1, "raman_active": true, "kinetic_energy": "Sr 48%, As 28%, Zn 19%"}, {"frequency_cm-1": 161, "symmetry": "B2 (∥ b)", "relative_intensity": 0, "raman_active": true, "kinetic_energy": "Sr 44%, Zn 33%, As 21%"}, {"frequency_cm-1": 167, "symmetry": "B2 (∥ b)", "relative_intensity": 0, "raman_active": true, "kinetic_energy": "As 64%, Sr 34%"}, {"frequency_cm-1": 167, "symmetry": "A1 (∥ c)", "relative_intensity": 33, "raman_active": true, "kinetic_energy": "As 44%, Sr 40%, Zn 16%"}, {"frequency_cm-1": 172, "symmetry": "B1 (∥ a)", "relative_intensity": 43, "raman_active": true, "kinetic_energy": "As 54%, Sr 44%"}, {"frequency_cm-1": 181, "symmetry": "B2 (∥ b)", "relative_intensity": 8, "raman_active": true, "kinetic_energy": "Sr 68%, Zn 17%"}, {"frequency_cm-1": 238, "symmetry": "A1 (∥ c)", "relative_intensity": 49, "raman_active": true, "kinetic_energy": "P 84%"}, {"frequency_cm-1": 240, "symmetry": "B2 (∥ b)", "relative_intensity": 37, "raman_active": true, "kinetic_energy": "P 82%"}, {"frequency_cm-1": 250, "symmetry": "B1 (∥ a)", "relative_intensity": 100, "raman_active": true, "kinetic_energy": "P 79%, Zn 18%", "motion": "stretches Zn–P"}, {"frequency_cm-1": 251, "symmetry": "A2", "relative_intensity": null, "raman_active": true, "kinetic_energy": "P 80%, Zn 18%", "motion": "stretches Zn–P"}, {"frequency_cm-1": 257, "symmetry": "B2 (∥ b)", "relative_intensity": 26, "raman_active": true, "kinetic_energy": "P 89%"}, {"frequency_cm-1": 265, "symmetry": "A1 (∥ c)", "relative_intensity": 11, "raman_active": true, "kinetic_energy": "P 84%"}]}, "structure": {"cell": {"a": 4.242, "b": 16.143, "c": 7.559}, "sites": [["Sr", "4a", 0, 0.0352, 0], ["Sr", "4a", 0, 0.2102, 0.3392], ["Zn", "4a", 0, 0.4053, 0.1476], ["As", "4a", 0, 0.4357, 0.7963], ["P", "4a", 0, 0.1642, 0.723]], "relaxed_in": "r²SCAN+rVV10", "starting_structure": "a calculated one from the Open Quantum Materials Database"}, "ground_state": {"method": "r²SCAN+rVV10", "program": "dft", "energy_above_hull_meV_per_atom": 0, "magnetic_order": "none"}, "notes_on_the_results": {"notes": ["The Born charges, as means over directions and each element's atoms, are 2.20 for Sr, 1.79 for Zn, −3.05 for As and −3.16 for P. A line's dipole needn't follow from the mean Born charges, since their principal values run from 1.28 to 3.48 for Sr and from 1.40 to 2.09 for Zn.", "The remaining notes are on the crystal's structure and ground state.", "At its size, the gap in r²SCAN+rVV10 is typically 20 to 40% too narrow, by our tests, and can be under half the real one."]}, "run_times": {"this_property": ["r²SCAN+rVV10 finite-difference Γ-point phonons with their ground state (10 atoms, 80 k-points): 73 s on 16 vCPUs (AMD EPYC).", "r²SCAN DFPT permittivity and Born charges with their ground state (10 atoms, 80 k-points, 640-point k-mesh for the density and further k-points of its own for the field's response): 1.7 min on 16 vCPUs (AMD EPYC).", "Together these used 47 vCPU-minutes."]}}